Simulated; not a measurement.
{"formula": "Rh2SnSb", "space_group": "P2_1/m", "property": "optical response and colour of a metal", "method": {"name": "r²SCAN", "program": "dft", "known_error": "In our tests on 21 metals, its reflectance near 633 nm missed the measured one by 4 percentage points in the median, but by 19 to 28 in copper, TiN and AuAl₂, and in an earlier test by 38 in VN."}, "notes": ["The spectrum is that of independent particles, without local fields or spin–orbit coupling. The free electrons' damping isn't calculated, but taken as 0.1 eV. The transitions between bands are smeared by 0.1 eV, and their lifetimes, which would smooth peaks and dips, are left out.", "A reflectance is a flat surface's at normal incidence, and the colour is that of its mirror reflection in daylight. They and ε are means over polarisations. The film is free-standing and has that mean ε, and the sunlight is AM1.5G. The sphere is far smaller than the wavelength, and a value for a range is a mean over photon energy.", "The lowest plasmon is taken as the first energy at which ε₁ rises through zero with an ε₂ under 2, or under 5 if that zero is sharp. The strongest peak of energy loss can lie far higher. Over 8 eV ε₁ often grazes zero, so the plasmon can be many eV wide, and another zero could have counted. Its energy hasn't been tested against measurement."], "structure": {"cell": {"a": 5.831, "b": 3.877, "c": 6.564, "beta": 90.02}, "sites": [["Rh", "2e", 0.0049, 0.25, 0.2896], ["Rh", "2e", 0.5069, 0.25, 0.1985], ["Sn", "2e", 0.6962, 0.25, 0.5841], ["Sb", "2e", 0.2015, 0.25, 0.9115]], "relaxed_in": "r²SCAN", "starting_structure": "a calculated one from the Open Quantum Materials Database"}, "values": {"unscreened_plasma_energy_of_free_electrons_eV": 3.56, "least_unscreened_plasma_energy_over_polarisations_eV": 2.5, "polarisation_of_plasmon_and_onset": "in the direction in which the crystal conducts best", "lowest_plasmon_eV": 17.71, "interband_onset_eV": null, "reflectance_percent": {"450 nm": 47, "550 nm": 52, "633 nm": 55, "650 nm": 55}, "permittivity_at_633_nm": {"ε1": 5.0, "ε2": 23}, "interband_ε2": {"0.5 eV": 9.1, "0.75 eV": 16, "1 eV": 21, "1.25 eV": 24, "1.5 eV": 24, "2 eV": 22, "3 eV": 14, "5 eV": 12}, "colour_CIELAB": {"L*": 78, "a*": 1, "b*": 6, "C*": 6}, "sunlight_absorbed_by_an_opaque_piece_percent": 48, "daylight_through_a_10_nm_film_percent": 25, "width_of_hyperbolic_range_eV": 0.0, "absorption_of_a_small_sphere_in_water_um2_per_um3": {"400 to 700 nm": 13, "700 to 1350 nm": 3.3}, "mean_interband_ε2_from_800_to_2500_nm": 20}, "ground_state": {"method": "r²SCAN", "program": "dft", "energy_above_hull_meV_per_atom": 0, "magnetic_order": "none"}, "notes_on_the_results": {"notes": ["The free electrons' plasma energy is 3.56 eV (4.8 along b, 2.9 nearly perpendicular to the ab plane and 2.5 at 4° from a). The plasmon is given for light polarised in the direction in which the crystal conducts best. That polarisation's ε₁ first rises through zero at 0.72 eV, but with an ε₂ of 27 that is too damped to count as a plasmon. The lowest zero that is sharp, or has little loss, is the plasmon at 17.71 eV.", "Up to 8 eV, the mean ε₂ of the transitions between bands has a local peak of 25 at 1.6 eV. For light polarised in the direction in which the crystal conducts best, the ε₂ of the transitions between bands is already over 1 at 0.3 eV, the lowest energy that is looked at, so no onset is given. A clear window, in which it stays under 1 just above the plasmon, is looked for only where the plasmon lies under 5 eV.", "At 633 nm, by axis, ε is −6.8 + 21i along b, 5.1 + 34i at 5° from c and 17 + 14i nearly perpendicular to the bc plane. Depending on the polarisation, the reflectance runs from 44 to 62%, a contrast of 17 points by the unrounded values.", "The absorption of a small sphere of it in water has no strong, clear peak between 0.5 and 5 eV, but rises to 41 μm² per μm³ by 5 eV. The sphere's plasmon needs ε₁ near −3.5 and a small ε₂.", "From 1.56 eV to 2.88 eV, ε₁ is negative for one polarisation and positive for another, and that is the widest of several such stretches. But to count as hyperbolic it has to be larger in size than ε₂ in both, and no such range is 0.05 eV wide. Within that stretch it comes nearest at 2.08 eV, where ε is −6.1 + 18i along b and 16 + 14i along a."]}, "run_times": {"this_property": ["r²SCAN single point with independent-particle optics (8 atoms, 400 k-points, 200-point k-mesh for the optics, 128 bands, k·p interpolation between the k-points): 92 s on 4 vCPUs (AMD EPYC)."]}}